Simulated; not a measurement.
{"formula": "Rb5NbS4Cl2", "space_group": "Amm2", "property": "Bader charges", "method": {"name": "r²SCAN+rVV10, with Bader's analysis of the density", "program": "our DFT code", "known_error": "In our tests on over 100 crystals, our DFT code's and VASP's mean charges of an element differed by 0.01 e in the median, and by about 0.3 e at most, in perchlorates, where our DFT code's match a calculation with all the electrons."}, "notes": ["A Bader charge is not an oxidation state: in a salt it's usually smaller, and in an alloy it also counts how the atoms share the space.", "Our own script averages the atoms' charges, and gives any maximum of the density on a bond between two like atoms of a non-metal or metalloid to those atoms.", "The remaining notes are on the crystal's structure and ground state.", "The gap in r²SCAN+rVV10 is typically 20 to 30% too narrow, by our tests."], "values": {"mean_charges_e": {"Rb": 0.84, "Nb": 1.96, "S": -1.11, "Cl": -0.86}, "mean_basin_volumes_Å3": {"Rb": 28.7, "Nb": 14.5, "S": 38.7, "Cl": 37.9}}, "structure": {"cell": {"a": 9.87, "b": 10.962, "c": 7.719}, "sites": [["Rb", "2a", 0, 0, 0], ["Rb", "8f", 0.2581, 0.1918, 0.4778], ["Nb", "2b", 0.5, 0, 0.9585], ["S", "4c", 0.3097, 0, 0.1283], ["S", "4e", 0.5, 0.1652, 0.7802], ["Cl", "4d", 0, 0.2291, 0.7318]], "relaxed_in": "r²SCAN+rVV10", "starting_structure": "a calculated one from the Alexandria database"}, "ground_state": {"method": "r²SCAN+rVV10", "program": "our DFT code", "energy_above_hull_meV_per_atom": 61, "magnetic_order": "none"}, "notes_on_the_results": {"notes": ["The basins leave out 7% of the cell, where the density is under 0.001 electrons per bohr³."]}, "run_times": {"this_property": ["Our DFT code, r²SCAN+rVV10 single point with Bader charges (12 atoms, 96 k-points): 70 s on 4 vCPUs (Intel Xeon)."]}}